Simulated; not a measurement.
{"formula": "Ca2YZn4Si4", "space_group": "Immm", "property": "plasma frequency and Fermi velocity", "method": {"name": "r²SCAN", "program": "The DFT code and BoltzTraP2 26.3.1", "known_error": "In our tests on 28 metals, its plasma frequencies missed the measured ones by 13% in the median and were mostly too high, most of all in the magnets Fe and FeSn, at 1.7 and 2.6 times the measured."}, "notes": ["BoltzTraP2 interpolated the bands from 1149 irreducible k-points. The sums over the Fermi surface are at 300 K, without spin–orbit coupling. The plasma frequency is Drude's, unscreened. All electrons are taken to have one mean free path λ, which isn't calculated. Correlations that make electrons heavier are left out."], "values": {"plasma_frequency_eV": 3.49, "rms_fermi_velocity_1e5_m_per_s": 5.28, "resistivity_times_mean_free_path_1e-16_ohm_m2": 22.9, "lowest_plasma_frequency_eV": 2.25, "highest_plasma_frequency_eV": 3.98, "resistivity_times_mean_free_path_along_best_axis_1e-16_ohm_m2": 17.0, "resistivity_times_mean_free_path_along_worst_axis_1e-16_ohm_m2": 51.7}, "structure": {"cell": {"a": 4.117, "b": 4.11, "c": 24.719}, "sites": [["Ca", "4i", 0, 0, 0.3545], ["Y", "2b", 0, 0.5, 0.5], ["Zn", "4i", 0, 0, 0.0946], ["Zn", "4j", 0.5, 0, 0.2503], ["Si", "4i", 0, 0, 0.1911], ["Si", "4j", 0.5, 0, 0.4531]], "relaxed_in": "r²SCAN", "starting_structure": "a calculated one from the Open Quantum Materials Database"}, "ground_state": {"method": "r²SCAN", "program": "dft", "energy_above_hull_meV_per_atom": 5, "magnetic_order": "none"}, "notes_on_the_results": {"notes": ["The plasma frequency is 3.98 eV along b, 3.95 along a and 2.25 along c, with a root mean square of 3.49. On their own k-mesh, these sums have 0.32 states per eV and atom at the Fermi level.", "The resistivity times λ is 17.0 × 10⁻¹⁶ Ω m² along a, 18.8 along b and 51.7 along c, with a harmonic mean of 22.9."]}, "run_times": {"this_property": ["r²SCAN single point with band energies, 7 runs (11 atoms, 200 k-points): from 9 s (bands at 86 k-points) to 36 s (bands at 1,149 k-points) on 16 vCPUs (AMD EPYC), summing to 2.3 min.", "BoltzTraP2, band interpolation and Boltzmann transport, 4 runs (11 atoms, 4 bands): from 4 s (86 irreducible k-points) to 10 s (1,149 irreducible k-points) on 4 vCPUs (AMD EPYC), summing to 25 s.", "Together these used 38 vCPU-minutes."]}}